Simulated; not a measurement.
{"formula": "La2Zr2O7", "space_group": "Fd-3m", "property": "relaxed structure and ground state", "method": {"name": "B3LYP", "program": "dft", "in_general": "The crystal is relaxed with density functional theory in a plane-wave PAW code, using B3LYP, a hybrid functional that was fitted to molecules, with a fifth of exact exchange, with spin. DFT starts from a learned potential's guess (PET-MAD or PET-OMat) where that lies near the starting structure, and from the starting structure too where the guess goes far. A few collinear magnetic orders are tried wherever a moment survives, and the relaxation keeps the starting symmetry unless such an order lowers it. All this is at 0 K, for perfectly ordered crystals, without zero-point energy, spin–orbit coupling, a Hubbard U or long-range dispersion forces. Here r²SCAN relaxes each crystal first and searches its magnetic orders. B3LYP then relaxes it again on a coarser k-mesh, and its energy is corrected to the usual mesh by the change that r²SCAN shows between the two. In HSE06, where we tested it, that leaves an error of about 2 meV per atom in an insulator, and up to 20 in a metal. Where both functionals give a crystal no moments and a gap of over 0.15 eV, and r²SCAN shows that the coarser mesh displaces its structure, that is corrected in the same way."}, "values": {"volume_Å3_per_atom": 14.66, "density_g_per_cm3": 5.89, "formation_energy_eV_per_atom": -3.853, "band_gap_eV": 6.01, "least_direct_gap_eV": 6.01, "magnetic_order": "none"}, "structure": {"origin_choice": 2, "cell": {"a": 10.887}, "sites": [["La", "16c", 0, 0, 0], ["Zr", "16d", 0.5, 0.5, 0.5], ["O", "8a", 0.125, 0.125, 0.125], ["O", "48f", 0.4194, 0.125, 0.125]], "relaxed_in": "B3LYP", "starting_structure": "a measured one from the Crystallography Open Database", "before_relaxation": {"space_group": "Fd-3m", "origin_choice": 2, "cell": {"a": 10.786}, "sites": [["La", "16c", 0, 0, 0], ["Zr", "16d", 0.5, 0.5, 0.5], ["O", "8a", 0.125, 0.125, 0.125], ["O", "48f", 0.42, 0.125, 0.125]]}}, "measured": ["Measured at an unlisted temperature: a = 10.786 Å (Deiseroth and Müller-Buschbaum, Zeitschrift für anorganische und allgemeine Chemie, 1970; COD 2002248). The relaxed volume is 2.8% larger. In the measured cell, the relaxed fractional coordinates put every atom within 0.01 Å of its measured place."], "notes_on_the_results": {"notes": ["Relaxed La₂Zr₂O₇: space group Fd-3m, 22 atoms in the primitive cell, 14.66 Å³ per atom, 5.89 g/cm³", "Neighbours: La has 8 O (2 at 2.36 and 6 at 2.67 Å, the nearest two 180° apart). Zr has 6 O at 2.12 Å [ZrO₆ octahedron, angles 83 to 97°]. O1 has 4 La at 2.36 Å. O2 has 2 Zr at 2.12 Å (131° apart) and 2 La at 2.67 Å. The shortest La–La distance is 3.85 Å, La–Zr 3.85 Å and Zr–Zr 3.85 Å.", "Formation energy: −3.853 eV per atom, from double hcp La (space group P6_3/mmc), hcp Zr (space group P6_3/mmc) and O₂ molecules.", "Magnetism: no moments.", "r²SCAN had relaxed the crystal to 14.37 Å³ per atom.", "Band gap (B3LYP): 6.01 eV, direct, at Γ. The valence bands are as high at X, to within 0.01 eV. On this structure r²SCAN's gap is 4.60 eV, and direct."]}, "run_times": {"this_calculation": ["r²SCAN single point, 4 runs (22 atoms): from 5 s (2×2×2 k-mesh) to 15 s (5×5×5 k-mesh) on 4 vCPUs, summing to 35 s.", "r²SCAN relaxation (22 atoms, 3×3×3 k-mesh, 5 steps): 6 s on 4 vCPUs (AMD EPYC 9R45).", "B3LYP relaxation (22 atoms, 2×2×2 k-mesh, 5 steps): 18 s on 16 vCPUs (AMD EPYC).", "r²SCAN single point with band energies, 2 runs (22 atoms, 3×3×3 k-mesh): 5 s (bands at 5 k-points) and 9 s (bands at 20 k-points) on 4 vCPUs (AMD EPYC).", "B3LYP single point (22 atoms, 16 k-points): 14 s on 16 vCPUs (AMD EPYC).", "Together these used 12 vCPU-minutes."]}}